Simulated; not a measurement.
{"formula": "HfTa2Se6", "space_group": "C2/m", "property": "optical response and colour of a metal", "method": {"name": "r²SCAN+rVV10", "program": "dft", "known_error": "In our tests on 21 metals, its reflectance near 633 nm missed the measured one by 4 percentage points in the median, but by 19 to 28 in copper, TiN and AuAl₂, and in an earlier test by 38 in VN."}, "notes": ["The spectrum is that of independent particles, without local fields or spin–orbit coupling. The free electrons' damping isn't calculated, but taken as 0.1 eV. The transitions between bands are smeared by 0.1 eV, and their lifetimes, which would smooth peaks and dips, are left out.", "A reflectance is a flat surface's at normal incidence, and the colour is that of its mirror reflection in daylight. They and ε are means over polarisations. The film is free-standing and has that mean ε, and the sunlight is AM1.5G. The sphere is far smaller than the wavelength, and a value for a range is a mean over photon energy. The dip is the lowest clear local minimum from 390 to 750 nm, and its place is only rough.", "Local fields would change ε most for light polarised perpendicular to its layers.", "The lowest plasmon is taken as the first energy at which ε₁ rises through zero with an ε₂ under 2, or under 5 if that zero is sharp. The strongest peak of energy loss can lie far higher. Over 8 eV ε₁ often grazes zero, so the plasmon can be many eV wide, and another zero could have counted. Its energy hasn't been tested against measurement."], "structure": {"cell": {"a": 13.954, "b": 3.566, "c": 8.814, "beta": 109.02}, "sites": [["Hf", "2a", 0, 0, 0], ["Ta", "4i", 0.3271, 0, 0.6555], ["Se", "4i", 0.0311, 0, 0.3143], ["Se", "4i", 0.3105, 0, 0.3565], ["Se", "4i", 0.3554, 0, 0.9669]], "relaxed_in": "r²SCAN+rVV10", "starting_structure": "a calculated one, made by putting other elements into a structure from the Materials Project or the Crystallography Open Database and relaxing it with the learned potential PET-OMat"}, "values": {"unscreened_plasma_energy_of_free_electrons_eV": 3.22, "least_unscreened_plasma_energy_over_polarisations_eV": 1.11, "polarisation_of_plasmon_and_onset": "in the direction in which the crystal conducts best", "lowest_plasmon_eV": 20.4, "interband_onset_eV": null, "reflectance_percent": {"450 nm": 23, "550 nm": 40, "633 nm": 45, "650 nm": 46}, "permittivity_at_633_nm": {"ε1": -0.37, "ε2": 9.7}, "dip_in_reflectance": {"wavelength_nm": 420, "reflectance_percent": 19}, "interband_ε2": {"0.5 eV": 6.2, "0.75 eV": 6.0, "1 eV": 8.7, "1.25 eV": 15, "1.5 eV": 15, "2 eV": 8.9, "3 eV": 3.1, "5 eV": 9.2}, "plasmonic_quality_−ε1/ε2_at_633_nm": 0.04, "colour_CIELAB": {"L*": 69, "a*": -1, "b*": 22, "C*": 22}, "sunlight_absorbed_by_an_opaque_piece_percent": 59, "daylight_through_a_10_nm_film_percent": 54, "width_of_hyperbolic_range_eV": 0.34, "absorption_of_a_small_sphere_in_water_um2_per_um3": {"400 to 700 nm": 21, "700 to 1350 nm": 6.0}, "mean_interband_ε2_from_800_to_2500_nm": 10}, "ground_state": {"method": "r²SCAN+rVV10", "program": "dft", "energy_above_hull_meV_per_atom": 41, "magnetic_order": "none"}, "notes_on_the_results": {"notes": ["The free electrons' plasma energy is 3.22 eV (4.2 along b, 3.4 at 45° from c and 1.1 at 26° from a). The plasmon is given for light polarised in the direction in which the crystal conducts best. That polarisation's ε₁ first rises through zero at 0.98 eV, but with an ε₂ of 11 that is too damped to count as a plasmon. The lowest zero that is sharp, or has little loss, is the plasmon at 20.40 eV.", "Up to 8 eV, the mean ε₂ of the transitions between bands has local peaks of 15 at 1.4 eV and 11 at 6.3 eV. For light polarised in the direction in which the crystal conducts best, the ε₂ of the transitions between bands is already over 1 at 0.3 eV, the lowest energy that is looked at, so no onset is given. A clear window, in which it stays under 1 just above the plasmon, is looked for only where the plasmon lies under 5 eV.", "At 633 nm, by axis, ε is −5.2 + 11i at 44° from c, −3.5 + 14i along b and 7.6 + 4.6i at 25° from a. Depending on the polarisation, the reflectance runs from 27 to 56%, a contrast of 29 points.", "Between 0.5 and 5 eV, a small sphere of it in water absorbs with its most prominent peak at 2.44 eV, where its cross-section for each volume is 30 μm² per μm³ and ε is −1.2 + 4.8i for the polarisation that absorbs most. The sphere's plasmon needs ε₁ near −3.5 and a small ε₂.", "From 0.44 eV to 0.78 eV the crystal is hyperbolic: ε₁ is negative for one polarisation and positive for another, and in both larger in size than ε₂. The loss matters least at 0.54 eV, where ε is −46 + 16i along b and 6.3 + 2.1i at 28° from a. Its lower end is set by the positive ε₁, and just beyond it ε is 3.4 + 3.8i at 26° from a. Its upper end is set by the negative ε₁, and just beyond it ε is −9.9 + 11i along b."]}, "run_times": {"this_property": ["r²SCAN+rVV10 single point with independent-particle optics (9 atoms, 288 k-points, 149 bands, k·p interpolation between the k-points): 56 s on 16 vCPUs (AMD EPYC)."]}}